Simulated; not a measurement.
{"material": "amorphous Sb₃₆Ge₃₀Te₃₄", "nominal_atomic_percent": {"Ge": 30.0, "Sb": 36.0, "Te": 34.0}, "how_its_cells_were_made": "A learned potential (a NEP) cooled 6 melts of about 100 atoms (starting temperature 1200 K) at 0.7 K/ps, under 0.3 GPa, and another, PET-MAD, annealed them. VASP, in r²SCAN+rVV10 without spin, then relaxed each glass's atoms and volume at 0 K. The melts were cooled under a load, which was chosen to bring six trial glasses near their measured densities. So fast a quench leaves more disorder than a real glass has, and the composition may really crystallise or unmix.", "cell": "Number 2 of 6. One cell's values scatter about the glass's.", "atoms_in_the_cell": {"Ge": 30, "Sb": 36, "Te": 34}, "structure": {"method": "A learned potential's quench, last relaxed in r²SCAN+rVV10 by our DFT code.", "cubic_cell_side_angstrom": 14.659, "positions_angstrom": {"Ge": [[7.98, 7.27, 4.8], [7.88, 6.54, 0.81], [4.0, 3.79, 3.89], [3.14, 3.26, 6.2], [1.07, 12.79, 1.76], [5.35, 6.56, 1.02], [2.37, 8.64, 0.23], [3.42, 11.85, 13.01], [10.05, 5.83, 4.9], [1.62, 7.0, 7.11], [0.88, 2.27, 6.36], [3.08, 5.16, 7.79], [11.13, 2.21, 8.21], [2.24, 5.59, 3.39], [13.58, 12.97, 6.72], [10.99, 12.31, 0.61], [6.29, 12.93, 6.32], [14.53, 9.89, 8.68], [11.74, 5.88, 3.07], [13.92, 10.5, 6.37], [1.78, 3.24, 14.54], [2.92, 0.41, 8.92], [0.69, 4.82, 1.55], [13.59, 4.73, 12.48], [5.73, 8.28, 8.42], [2.25, 10.43, 8.82], [4.66, 5.32, 12.44], [0.53, 6.25, 5.05], [8.09, 2.49, 12.07], [2.25, 3.98, 9.81]], "Sb": [[5.72, 5.59, 8.1], [8.59, 3.57, 4.98], [3.52, 0.61, 11.5], [11.11, 5.92, 0.47], [0.65, 14.44, 5.29], [11.79, 9.14, 5.33], [10.84, 13.13, 7.26], [10.66, 5.36, 10.87], [4.85, 1.68, 7.5], [13.71, 4.12, 5.73], [4.12, 9.4, 10.35], [9.1, 14.11, 14.39], [6.05, 13.94, 11.86], [9.87, 0.54, 2.42], [3.45, 12.45, 2.94], [13.81, 13.61, 9.37], [11.69, 6.62, 6.86], [0.68, 1.89, 9.03], [13.55, 10.37, 13.71], [11.06, 14.6, 9.73], [9.64, 8.75, 13.12], [12.74, 11.05, 10.29], [2.84, 12.78, 7.58], [13.56, 7.78, 3.54], [9.25, 6.31, 8.5], [14.12, 0.11, 2.66], [8.3, 11.02, 9.89], [13.29, 3.67, 2.93], [6.17, 5.28, 5.23], [7.67, 9.23, 6.66], [7.69, 13.43, 3.18], [4.36, 14.51, 5.3], [4.1, 0.09, 1.25], [10.66, 10.41, 8.36], [3.16, 9.12, 6.69], [11.31, 2.97, 0.46]], "Te": [[8.39, 4.14, 1.95], [1.83, 13.77, 14.11], [13.92, 6.52, 14.62], [13.01, 13.16, 13.75], [10.99, 9.62, 0.84], [6.14, 10.74, 4.87], [7.56, 0.85, 10.04], [4.49, 4.18, 0.26], [14.62, 7.35, 9.1], [1.35, 10.14, 4.79], [4.79, 7.99, 13.5], [11.64, 13.02, 3.15], [5.43, 12.31, 8.71], [13.82, 2.32, 13.74], [7.56, 8.34, 10.49], [0.02, 10.41, 1.66], [4.14, 10.65, 0.74], [7.96, 8.58, 2.6], [1.5, 10.02, 12.41], [6.67, 1.29, 13.91], [7.13, 12.3, 0.6], [8.77, 3.45, 8.11], [8.51, 14.37, 6.16], [3.78, 7.68, 2.89], [11.53, 1.62, 5.72], [6.12, 1.22, 3.36], [4.61, 3.05, 10.58], [9.7, 11.45, 12.28], [1.57, 5.32, 11.99], [12.71, 4.05, 9.26], [11.77, 7.95, 11.38], [10.65, 2.14, 12.42], [7.53, 5.03, 12.15], [2.11, 1.8, 2.39]]}}, "density": {"method": "The volume that VASP's r²SCAN+rVV10 gave after the learned potential's quench.", "known_error": "It was about 4% under the measured density in 32 chalcogenide glasses and films.", "g_per_cm3": 5.75}, "thermal_conductivity": {"method": "Calculated by the harmonic theory of Allen and Feldman, in r²SCAN+rVV10 without spin, by our plane-wave PAW DFT code. That relaxed the cell's atoms again at its volume, to 0.003 eV/Å, and found its force constants by perturbation theory, at 300 eV and Γ. They were interpolated to 4×4×4 wavevectors. The long-ranged forces of the Born charges are left out in this cell, where the filled and empty levels at that k-point, which may be a defect's, lie within 0.5 eV, and the levels there are smeared by 0.05 eV. A mode's diffusivity sums its couplings to the others by the heat flux, and we gave that sum's delta function a Gaussian's standard deviation of 0.32 meV, which is four spacings of the lower half of the modes. The modes have Bose–Einstein statistics, and the structure is frozen at every temperature. Anharmonicity, the long free paths of sound waves, any electrons' heat and a film's interfaces are left out.", "known_error": "It usually reads low, and it failed its check on changes. For about 35 chalcogenide glasses and films at room temperature, it gave a median of about 0.75 of the measured value, and 0.6 to 1.15 for eight in ten. Most bulk selenides read about 0.7, as did Ge₂Sb₂Te₅, the best-measured film, while one laboratory's films and two Te-rich glasses mostly read high. It followed the changes among bulk Ge–Ga–Se glasses, but among like tellurides it did worse than assuming none. Other temperatures are unchecked, and many such glasses soften or crystallise below 600 K.", "at_300_k_w_per_m_k": 0.156, "along_x_y_and_z_at_300_k_w_per_m_k": [0.177, 0.15, 0.141], "by_temperature_w_per_m_k": {"100 K": 0.146, "150 K": 0.152, "200 K": 0.154, "250 K": 0.155, "300 K": 0.156, "400 K": 0.157, "500 K": 0.157, "600 K": 0.157}}, "run_times": ["r²SCAN+rVV10 relaxation, perturbation theory and Allen–Feldman sums in our DFT code (100 atoms): 979 s on 16 vCPUs (AMD EPYC)."]}